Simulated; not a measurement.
{"formula": "Cs2HgI2Br2", "space_group": "P2_1/m", "property": "relaxed structure and formation energy", "method": {"name": "r²SCAN+rVV10", "program": "dft"}, "notes": ["A learned potential took the relaxation's first steps, and DFT finished it. No distortion of lower symmetry was looked for, except any that an order of spins or orbitals brings, so the crystal may be unstable against one.", "The values with spin–orbit coupling rest on a further run, with no atom moved. All the others leave it out.", "The hull is built from a list of measured and predicted phases of these elements, in the same method. Most of those were relaxed by a learned potential and then loosely by DFT, which in a few left the potential's cell as it was.", "A label such as Cs1 counts that element's sites, in the structure's order.", "Our list of phases has no other structure of this formula, so none was compared.", "The gap of a halide in r²SCAN+rVV10 is typically 25 to 35% too narrow, by our tests.", "With spin–orbit coupling a gap in r²SCAN+rVV10 is usually too narrow, so it needn't be nearer the real one than the gap without."], "values": {"formation_energy_eV_per_atom": -1.334, "energy_above_hull_meV_per_atom": 0, "cohesive_energy_eV_per_atom": 2.5, "band_gap_eV": 2.62, "gap_is_direct": true, "least_direct_gap_eV": 2.62, "density_g_per_cm3": 4.89, "volume_Å3_per_atom": 42.66, "magnetic_order": "none", "formation_energy_with_spin_orbit_eV_per_atom": -1.331, "band_gap_with_spin_orbit_eV": 2.42, "least_direct_gap_with_spin_orbit_eV": 2.42, "dimensions_of_bonding": 3, "is_polar": false, "nearest_neighbours_Å": {"Hg–Br": 2.7, "Hg–I": 2.75, "Cs–Br": 3.61}, "neighbours": {"Cs1": "4 Br (2 at 3.61 and 2 at 3.64 Å), 5 I at 3.89 to 4.22 Å and 2 Hg at 4.12 and 4.18 Å", "Cs2": "4 Br at 3.63 Å and 4 I (1 at 3.91, 1 at 3.92 and 2 at 4.09 Å) [1 more I at 4.54 Å]", "Hg": "2 Br at 2.70 Å and 2 I at 2.75 and 2.77 Å [HgBr₂I₂ tetrahedron, angles 97 to 129°]", "I1": "1 Hg at 2.75 Å and 4 Cs (1 at 3.89, 1 at 3.92 and 2 at 4.09 Å)", "I2": "1 Hg at 2.77 Å and 5 Cs (2 at 3.91, 2 at 4.14 and 1 at 4.22 Å)", "Br": "1 Hg at 2.70 Å and 4 Cs (1 at 3.61, 2 at 3.63 and 1 at 3.64 Å)"}, "lowest_mixture_of_other_formulas": [{"formula": "Cs4Hg2I5Br3", "space_group": "P1", "share_of_atoms": 0.8, "formation_energy_eV_per_atom": -1.297, "structure_is_from": "our own calculations"}, {"formula": "Cs7Hg3Br13", "space_group": "I4/mcm", "share_of_atoms": 0.164, "formation_energy_eV_per_atom": -1.494, "structure_is_by_analogy": true}, {"formula": "CsHgBr3", "space_group": "C2/c", "share_of_atoms": 0.036, "formation_energy_eV_per_atom": -1.186, "structure_is_from": "the Materials Project"}], "energy_above_that_mixture_meV_per_atom": -9}, "structure": {"cell": {"a": 7.734, "b": 7.808, "c": 10.54, "beta": 110.24}, "sites": [["Cs", "2e", 0.1953, 0.25, 0.0452], ["Cs", "2e", 0.2282, 0.25, 0.5617], ["Hg", "2e", 0.7716, 0.25, 0.1975], ["I", "2e", 0.6026, 0.25, 0.3885], ["I", "2e", 0.6146, 0.25, 0.9181], ["Br", "4f", -0.0189, 0.4919, 0.7384]], "relaxed_in": "r²SCAN+rVV10", "before_relaxation": {"source": "a calculated one, made by putting other elements into a structure from the Materials Project or the Crystallography Open Database and relaxing it with the learned potential PET-OMat", "space_group": "P2_1/m", "cell": {"a": 8.485, "b": 8.176, "c": 10.39, "beta": 107.96}, "sites": [["Cs", "2e", 0.21, 0.25, 0.0529], ["Cs", "2e", 0.2235, 0.25, 0.5547], ["Hg", "2e", 0.7665, 0.25, 0.194], ["I", "2e", 0.6004, 0.25, 0.388], ["I", "2e", 0.6046, 0.25, 0.9155], ["Br", "4f", 0.0072, 0.5002, 0.7473]]}}, "notes_on_the_results": {"notes": ["The formation energy is relative to bcc Cs, solid Hg, solid I₂ and solid Br₂.", "No moments survive from a start with parallel spins.", "The band gap is direct, at Γ."], "on_the_method": {"known_error": "On compounds with a large volume per atom in our tests, it missed measured formation enthalpies by 0.06 eV per atom and volumes by 1.7% on average. Its competing phases and elements may have used any of our builds. Put on one zero, their energies agreed within 0.13 meV per atom in nine of ten, but about one magnetic run in fifty ended in another state."}}, "run_times": {"relaxation_and_ground_state": ["The learned potential PET-MAD, first guess at the structure, which DFT may not use (14 atoms): 12 s on 4 vCPUs (AMD EPYC).", "r²SCAN+rVV10 single point (14 atoms, 3×3×3 k-mesh, spin-polarised): 7 s on 16 vCPUs (AMD EPYC).", "r²SCAN+rVV10 single point (14 atoms, 12 k-points): 13 s on 4 vCPUs (Intel Xeon).", "r²SCAN+rVV10 relaxation, 3 runs (14 atoms): from 10 s (3×3×3 k-mesh, 2 steps) to 18 s (3×3×3 k-mesh, 8 steps) on 16 vCPUs (Intel Xeon), summing to 41 s.", "r²SCAN+rVV10 single point with band energies (14 atoms, 3×3×3 k-mesh, bands at 55 k-points): 18 s on 16 vCPUs (Intel Xeon).", "r²SCAN+rVV10 single point with band energies (14 atoms, 3×3×3 k-mesh, bands at 5 k-points): 34 s on 4 vCPUs (Intel Xeon).", "r²SCAN+rVV10+SOC single point with band energies, 2 runs (14 atoms, 12 k-points): 17 s (bands at 12 k-points) and 28 s (with a search for the band edges over many further k-points) on 16 vCPUs.", "Together these used 34 vCPU-minutes."]}}